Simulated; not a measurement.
{"formula": "Co3Al2Si3O12", "space_group": "Ia-3d", "property": "lattice thermal conductivity", "of": {"temperature_K": 600}, "method": {"name": "the phonons' Boltzmann equation with three-phonon, four-phonon and isotope scattering but none by spins, and wave-like tunnelling between branches, on forces from r²SCAN+U", "program": "The DFT code, phono3py 4.13 and FourPhonon 1.3, with our own scripts for the force constants", "known_error": "In our tests near 300 K, some in PBEsol, crystals that were too anharmonic for this method or had imaginary modes came out at 0.3 to 4 times the measured value."}, "notes": ["The forces are those of the antiferromagnetic state that was calculated, at 0 K. Heat that the spins carry is left out, and so is their scattering of phonons. That scattering would lower the lattice's part, above all where the spins are disordered. In our test at 300 K, MnF₂, MnO and MnTe, and NiO and Fe₂O₃ with a U, came out at 0.7 to 1.4 times their measured conductivities, but Cr₂O₃ at 3.4 times.", "Wavevectors q are in the reciprocal axes of the conventional cell.", "The remaining notes are on the crystal's structure and ground state.", "In our tests on oxides, the gap in r²SCAN with a U missed measured ones by 0.5 eV on average, and was about as often too wide as too narrow.", "r²SCAN+U can choose the wrong magnetic order, or give one to a crystal that really has none."], "caution": "Some of these results are doubtful; see the notes after them.", "values": {"conductivity_W_per_m_K": null}, "structure": {"cell": {"a": 11.456}, "sites": [["Co", "24c", 0.125, 0, 0.25], ["Al", "16a", 0, 0, 0], ["Si", "24d", 0.375, 0, 0.25], ["O", "96h", 0.0339, 0.0514, 0.6528]], "relaxed_in": "r²SCAN+U (U = 2.3 eV on Co)", "starting_structure": "a measured one from the Crystallography Open Database"}, "ground_state": {"method": "r²SCAN+U", "program": "dft", "energy_above_hull_meV_per_atom": 13, "magnetic_order": "antiferromagnetic"}, "notes_on_the_results": {"notes": ["The conductivity isn't settled, since at 600 K the calculated widths of its phonons are on average 10.4% of their frequencies, and we trust this perturbation theory only up to 8%. Without four-phonon scattering, whose calculated rates are unsure once they are so high, the mean width would be 6.6%. The fitted force constants give no imaginary phonon.", "The solution itself came to 2.19 W/(m K), as a mean over directions. That and the figures below may be far off, and count as no values. In our tests, crystals that were too anharmonic mostly came out at 0.4 to 0.9 times their measured conductivities, but CuI at 4 times. The force constants were fitted to the forces in 18 randomly displaced supercells, with Born charges found by perturbation theory with PBEsol+U, on the crystal as relaxed in that, with a U of 3.32 eV on Co.", "The heat capacity is 3.89 MJ/(m³ K). In displacements as large as classical thermal motion's, the cubic forces are 17% of the harmonic ones. The strongest bonds set that figure, which says little of a loosely held atom. Over all the modes, most of which carry little heat, the phonons' widths are on average 10.4% of their frequencies, and would be 6.6% without four-phonon scattering. Four-phonon collisions make 14% of the scattering of those that carry the heat.", "Half of the heat is carried by phonons below 157 cm⁻¹, and nine tenths below 575, in a spectrum that reaches 1037 and whose widest gap runs from 692 to 857. Half is carried by free paths of over 0.60 nm, in modes that hold 1.6% of the heat capacity. Half is carried by phonons that are faster than 2.4 km/s, and half by those that live longer than 0.30 ps. These medians follow whichever modes still carry the heat, so more scattering can raise them.", "By frequency, in steps of 100 cm⁻¹ from zero, the shares of the heat are 45, 8, 10, 11, 10, 8 and 3%, with 4% above 700. By branch, counted from the lowest at each wavevector, the first 6 carry 13, 14, 17, 0, 0 and 0%, and the other 234 together 56%.", "These are the 8 modes with the largest shares of the heat on this mesh of 125 wavevectors, each with its number of equivalent wavevectors, its frequency, speed and lifetime, and their joint share: branch 3 at q = (1/5, 1/5, 0), ×12, 66 cm⁻¹, 7.2 km/s, 1.8 ps, 17.0%; branch 1 at q = (1/5, 1/5, 0), ×12, 37 cm⁻¹, 4.2 km/s, 2.3 ps, 7.7%; branch 2 at q = (1/5, 1/5, 0), ×12, 37 cm⁻¹, 4.2 km/s, 2.2 ps, 7.3%; branch 2 at q = (2/5, 1/5, 1/5), ×24, 60 cm⁻¹, 3.3 km/s, 1.0 ps, 3.0%; branch 1 at q = (2/5, 1/5, 1/5), ×24, 60 cm⁻¹, 3.3 km/s, 0.84 ps, 2.5%; branch 1 at q = (2/5, 0, 0), ×6, 50 cm⁻¹, 3.8 km/s, 1.6 ps, 1.7%; branch 2 at q = (2/5, 0, 0), ×6, 50 cm⁻¹, 3.8 km/s, 1.6 ps, 1.7%; branch 16 at q = (2/5, 1/5, 1/5), ×24, 108 cm⁻¹, 3.1 km/s, 0.64 ps, 1.7%. The modes nearest Γ also stand for the longer waves that the mesh misses, so their shares, and those of the lowest frequencies, depend on the mesh.", "It would be 5% higher without four-phonon scattering, 2% higher with one isotope of each element, and the same by relaxation times. Tunnelling between modes gives 76% of it, or 1.7 W/(m K), which is left out of the shares of the heat above. Our own correction for the longest sound waves, which phono3py's mesh samples poorly, gives 3% of the conductivity. In grains of 100 nm, whose walls scatter every phonon, it is 2.16 W/(m K), or 99% as much. That includes 1.7 W/(m K) of tunnelling, which was calculated again with the walls' scattering added to the modes' widths. Of the heat in those grains, tunnelling aside, half is carried below 185 cm⁻¹ and nine tenths below 580, and the lowest three branches carry 41%. Tunnelling isn't calculated again for the mean values without four-phonon scattering and with one isotope of each element, but is held at 1.7 W/(m K).", "By the fitted force constants, the lowest optical mode at Γ is 86 cm⁻¹, with 83% of its kinetic energy on Co; and the lowest mode of the waves that double the cell, at N, is 75 cm⁻¹, moving the atoms mostly across the wavevector, with 82% of its kinetic energy on Co and 10% on O. A mode can be low because its atoms are heavy, so these shares needn't show which atom is held most loosely.", "At 600 K its phonons are strongly damped. Heat then also shifts their frequencies, which is left out, and can change the value by a third or more.", "A separate calculation of its harmonic spectrum, by frozen waves, found no imaginary mode at its own wavevectors."]}, "run_times": {"this_property": ["Drawing of randomly displaced supercells: 9 s on 4 vCPUs (Intel Xeon).", "r²SCAN+U single point, 19 runs (spin-polarised): from 2.1 min (240 atoms, 4 k-points) to 7.5 min (400 atoms, 4 k-points) on 16 vCPUs, summing to 72 min.", "r²SCAN+U single point, 3 runs (spin-polarised): from 7 s (320 atoms, 2 k-points) to 14 s (400 atoms, 4 k-points) on one H100 GPU, summing to 30 s.", "PBEsol+U single point, 2 runs (80 atoms, 3×3×3 k-mesh, spin-polarised): 55 to 59 s each on 4 vCPUs (Intel Xeon).", "PBEsol+U single point (80 atoms, 4×4×4 k-mesh, spin-polarised): 20 s on 16 vCPUs (AMD EPYC).", "PBEsol+U search for the lowest filling of the orbitals (80 atoms, 2×2×2 k-mesh, spin-polarised, light settings): 77 s on 16 vCPUs (AMD EPYC).", "PBEsol+U relaxation (80 atoms, 3×3×3 k-mesh, spin-polarised, 6 steps): 7 s on one H100 GPU.", "PBEsol+U single point with band energies (80 atoms, 4×4×4 k-mesh, bands at 23 k-points, spin-polarised): 67 s on 16 vCPUs (AMD EPYC).", "PBEsol+U single point with band energies, 2 runs (80 atoms, 4×4×4 k-mesh, spin-polarised): 3.1 min (bands at 11 k-points) and 4.6 min (bands at 23 k-points) on 4 vCPUs (Intel Xeon 6975P-C).", "PBEsol+U DFPT permittivity and Born charges with their ground state (80 atoms, 3×3×3 k-mesh, further k-points of its own for the field's response, spin-polarised): 10 s on one H100 GPU.", "phono3py and FourPhonon, phonon Boltzmann transport with three-phonon scattering and randomly sampled four-phonon processes, after a fit of force constants to given forces (80 atoms, 125 three-phonon q-points): 12 min on 32 vCPUs (Intel Xeon).", "Together these used 27 vCPU-hours and 47 s of an H100."]}}